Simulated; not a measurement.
{"series": "Splitting the dimer of MHMe2, in the gas", "what_changes": "the central atom, M", "about": "These values are gathered from the members' own records, and the series may have further members that aren't given here. A pair of members is compared in the methods that have both. The methods disagree on it if two put it in opposite orders, each by more than any stated margin, and it's otherwise too close to tell if one is within that margin. Signs are counted likewise. A percentage is null where the mean size is within the margin. Agreement between methods doesn't show that they're right.", "quantities": [{"quantity": "the reaction's enthalpy at 298 K, in kJ/mol", "methods_and_checks": ["Single points, in Gaussian bases, on PBE0-D3(BJ) structures, with shared vibrational and spin–orbit terms. CCSD(T) is in a triple-zeta basis, with MP2's correction to quadruple zeta. A member may never have been made. The check that follows covers only the members that are marked as within it. On 20 measured enthalpies of splitting dimers (halides of Li, Na, K, Al, Ga, In, Sn and Fe, and Al2Me6), ωB97M-V is off by a mean of 5 kJ/mol (3.1%), and passes the marks that were set beforehand."], "members": [{"member": "BHMe2", "note": "The dimer is bridged by 2 H.", "ωB97M-V": 95.3, "PBE0-D3(BJ)": 115.9, "r²SCAN-D4": 107.0, "ωB97M(2)": 100.4, "CCSD(T)": 101.1}, {"member": "AlHMe2", "note": "The dimer is bridged by 2 H.", "ωB97M-V": 139.5, "PBE0-D3(BJ)": 153.6, "r²SCAN-D4": 155.1, "ωB97M(2)": 141.6, "CCSD(T)": 145.0}, {"member": "GaHMe2", "note": "The dimer is bridged by 2 H.", "ωB97M-V": 91.5, "PBE0-D3(BJ)": 104.3, "r²SCAN-D4": 107.9, "ωB97M(2)": 98.6, "CCSD(T)": 102.7}, {"member": "InHMe2", "note": "The dimer is bridged by 2 H.", "ωB97M-V": 91.5, "PBE0-D3(BJ)": 99.4, "r²SCAN-D4": 102.6, "ωB97M(2)": 98.3, "CCSD(T)": 99.3}], "agreement": {"margin": 4.0, "all methods": {"on_each_member's_sign": {"agree": 4, "disagree": 0}, "on_each_pair's_order": {"agree": 3, "disagree": 0, "too_close_to_tell": 3}}, "PBE0-D3(BJ) against ωB97M-V": {"on_each_member's_sign": {"agree": 4, "disagree": 0}, "on_each_pair's_order": {"agree": 3, "disagree": 0, "too_close_to_tell": 3}, "mean_difference": 13.9, "mean_absolute_difference_as_percent_of_the_mean_size": 13.3, "mean_absolute_difference_in_changes_between_members_as_percent_of_their_mean_size": 26.7}, "r²SCAN-D4 against ωB97M-V": {"on_each_member's_sign": {"agree": 4, "disagree": 0}, "on_each_pair's_order": {"agree": 3, "disagree": 0, "too_close_to_tell": 3}, "mean_difference": 13.7, "mean_absolute_difference_as_percent_of_the_mean_size": 13.1, "mean_absolute_difference_in_changes_between_members_as_percent_of_their_mean_size": 13.4}, "ωB97M(2) against ωB97M-V": {"on_each_member's_sign": {"agree": 4, "disagree": 0}, "on_each_pair's_order": {"agree": 3, "disagree": 0, "too_close_to_tell": 3}, "mean_difference": 5.27, "mean_absolute_difference_as_percent_of_the_mean_size": 5.1, "mean_absolute_difference_in_changes_between_members_as_percent_of_their_mean_size": 11.3}, "CCSD(T) against ωB97M-V": {"on_each_member's_sign": {"agree": 4, "disagree": 0}, "on_each_pair's_order": {"agree": 3, "disagree": 0, "too_close_to_tell": 3}, "mean_difference": 7.57, "mean_absolute_difference_as_percent_of_the_mean_size": 7.3, "mean_absolute_difference_in_changes_between_members_as_percent_of_their_mean_size": 12.9}}}]}